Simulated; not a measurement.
{"formula": "Li2GeO3", "space_group": "Cmc2_1", "property": "the electronic and static permittivities, Born charges and optical vibrations at Γ", "method": {"name": "the dielectric response, starting from the crystal as relaxed in r²SCAN", "program": "our DFT code", "run_in": "r²SCAN", "as_run": ["Our DFT code calculated the response to a field and the vibrations at Γ by perturbation theory in r²SCAN, for the relaxed crystal."], "by_quantity": ["birefringence: r²SCAN, of the electrons alone, at long wavelengths; in size", "refractive index: r²SCAN, of the electrons alone, at long wavelengths"], "in_general": "Perturbation theory gives the electronic permittivity and, except in most magnets, the Born charges. Where it can't take the ground state's functional, another stands in. Harmonic vibrations give the ions' part. Against measurements, r²SCAN's electronic permittivity was typically 5% off (HSE06's 2%), at worst 31% high or 66% low, and the top frequency 3%. Across 120 crystals, r²SCAN's static permittivity was typically 4% off below 20, and 21% above. Our DFT code gives the electrons' response and force constants. A repeat uses VASP. Our own scripts take slopes where runs give only forces or Berry phases, impose symmetry and sum rules, find the modes, and apply Gonze and Lee's formulas."}, "notes": ["Our DFT code calculated the response to a field and the vibrations at Γ by perturbation theory in r²SCAN, for the relaxed crystal."], "structure": {"cell": {"a": 9.583, "b": 5.449, "c": 4.852}, "sites": [["Li", "8b", 0.1755, 0.158, 0], ["Ge", "4a", 0, 0.3209, 0.4912], ["O", "4a", 0, 0.3654, 0.862], ["O", "8b", 0.1532, 0.1814, 0.3973]], "relaxed_in": "r²SCAN", "starting_structure": "a measured one from the Crystallography Open Database"}, "values": {"electronic_permittivity": 2.86, "static_permittivity": 6.4, "refractive_index": 1.691, "birefringence": 0.035, "lowest_optical_vibration_at_Γ_in_cm⁻¹": 155, "highest_vibration_at_Γ_without_the_longitudinal_shift_in_cm⁻¹": 810, "highest_vibration_at_Γ_with_the_longitudinal_shift_in_cm⁻¹": 903}, "notes_on_the_results": {"notes": ["Electronic permittivity ε∞, with the ions held: 2.82 along a, 2.82 along b and 2.94 along c, with a mean of 2.86. Well below the gap and above the vibrations, the mean gives a refractive index of 1.691, and the birefringence is 0.035.", "Born charges in e, as means over directions: Li +1.04, Ge +3.05 (principal values +2.78, +3.02 and +3.35), O1 −1.83 (principal values −2.75, −1.57 and −1.18), O2 −1.64 (principal values −2.01, −1.47 and −1.44). For a shift and a field along c they are +1.02, +3.35, −2.41 and −1.50.", "Static permittivity, with the ions free and the cell held: 5.76 along a, 6.00 along b and 7.48 along c, with a mean of 6.41. Of the 3.55 that the ions add to the mean, 0.61 comes from the vibration at 346 cm⁻¹ (kinetic energy 71% Li, 17% O and 12% Ge), 0.36 from that at 437 cm⁻¹ (75% Li and 24% O) and 0.34 from that at 368 cm⁻¹ (85% Li and 13% O). The polar vibrations' mean frequency, weighted by what each adds and taken over inverse squares, is 416 cm⁻¹. That leaves out those under 266 cm⁻¹, which together add only 0.09.", "Optical vibrations at Γ, without the longitudinal shift, run from 155 to 810 cm⁻¹, and number 33. The lowest one's kinetic energy is 62% Ge and 32% O, and the highest one's 91% O. With the field that a long polar wave brings, the highest frequency in any direction is 903 cm⁻¹, and that vibration's kinetic energy is 75% O and 19% Ge."]}, "run_times": {"this_calculation": ["Our DFT code, r²SCAN DFPT Γ-point phonons, permittivity and Born charges with their ground state (12 atoms, 96 k-points): 6.0 min on 16 vCPUs (Intel Xeon)."]}}